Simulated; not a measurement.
{"formula": "CaRhIn4", "space_group": "Pmma", "property": "electric field gradients and quadrupole couplings", "method": {"name": "r²SCAN", "program": "dft", "known_error": "In our tests on 74 crystals, 83 quadrupole couplings of various elements lay typically 10% from the measured ones, and within 25% four times in five, though small ones can be far off."}, "notes": ["The gradients are for atoms at rest. Vzz is the tensor's principal value of largest size. A coupling is the size of eQVzz/h, for the isotope's tabulated quadrupole moment Q (Stone, IAEA, INDC(NDS)-0833, 2021). A site's number counts its element's sites in the structure's order.", "Spin–orbit coupling is left out, which can move the gradients at and beside In. In our tests it moved some heavy elements' by next to nothing, and Bi's in Bi₂Se₃ by over half."], "caution": "Some of these results are doubtful; see the notes after them.", "structure": {"cell": {"a": 8.681, "b": 4.263, "c": 7.467}, "sites": [["Ca", "2e", 0.25, 0, 0.3991], ["Rh", "2e", 0.25, 0, 0.8072], ["In", "2a", 0, 0, 0], ["In", "2f", 0.25, 0.5, 0.0654], ["In", "4j", 0.0654, 0.5, 0.6863]], "relaxed_in": "r²SCAN", "starting_structure": "a calculated one from the Materials Project"}, "values": {"sites": {"Ca": {"Vzz_1e21_V_per_m2": -2.25, "asymmetry": 0.69, "isotope": "43Ca", "quadrupole_coupling_size_MHz": 2.22, "highest_NQR_line_MHz": 0.452}, "Rh": {"Vzz_1e21_V_per_m2": null}, "In1": {"Vzz_1e21_V_per_m2": -24.2, "asymmetry": 0.21, "Vzz_axis": "towards a neighbouring Rh", "isotope": "115In", "quadrupole_coupling_size_MHz": 451, "highest_NQR_line_MHz": 74.9}, "In2": {"Vzz_1e21_V_per_m2": 5.31, "asymmetry": 0.55, "Vzz_axis": "along a", "isotope": "115In", "quadrupole_coupling_size_MHz": 99.2, "highest_NQR_line_MHz": 16.1}, "In3": {"Vzz_1e21_V_per_m2": 8.71, "asymmetry": 0.37, "Vzz_axis": "at 88° to its shortest bond (to Rh)", "isotope": "115In", "quadrupole_coupling_size_MHz": 163, "highest_NQR_line_MHz": 26.8}}}, "ground_state": {"method": "r²SCAN", "program": "dft", "energy_above_hull_meV_per_atom": 0, "magnetic_order": "none"}, "notes_on_the_results": {"notes": ["In 10²¹ V/m², Vzz comes out as −0.46 (asymmetry 0.64) at Rh. That isn't given as a value, since it changes much with the k-points.", "By Löwdin's projections, In1's p orbital along the axis of Vzz holds 0.80 electrons, and the two across it 0.61 each on average; In2's p orbital along the axis of Vzz holds 0.66 electrons, and the two across it 0.74 each on average; In3's p orbital along the axis of Vzz holds 0.67 electrons, and the two across it 0.75 each on average. These counts move charge from anions to cations, so they compare only between sites with like neighbours, and to about 0.03 electron. In our tests an imbalance of under 0.2 electron followed the gradient poorly.", "At Ca, a coarser mesh of k-points may change the gradient by up to a quarter, or by 0.04 × 10²¹ V/m² where it is small."]}, "run_times": {"this_property": ["r²SCAN single point with electric field gradients, 2 runs (12 atoms): 6 s (320 k-points) and 19 s (660 k-points) on 16 vCPUs.", "r²SCAN single point (12 atoms, 320 k-points): 19 s on 16 vCPUs (AMD EPYC).", "Together these used 12 vCPU-minutes."]}}